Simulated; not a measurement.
{"formula": "Sr4Mg", "space_group": "I4/m", "property": "electric field gradients and quadrupole couplings", "method": {"name": "r²SCAN", "program": "dft", "known_error": "In our tests on 74 crystals, 83 quadrupole couplings of various elements lay typically 10% from the measured ones, and within 25% four times in five, though small ones can be far off."}, "notes": ["The gradients are for atoms at rest. Vzz is the tensor's principal value of largest size. A coupling is the size of eQVzz/h, for the isotope's tabulated quadrupole moment Q (Stone, IAEA, INDC(NDS)-0833, 2021)."], "caution": "Some of these results are doubtful; see the notes after them.", "values": {"sites": {"Sr": {"Vzz_1e21_V_per_m2": -1.42, "asymmetry": 0.78, "isotope": "87Sr", "quadrupole_coupling_size_MHz": 10.5, "highest_NQR_line_MHz": 1.66}, "Mg": {"Vzz_1e21_V_per_m2": -0.14, "asymmetry": 0.0, "Vzz_axis": "along c", "isotope": "25Mg", "quadrupole_coupling_size_MHz": 0.651, "highest_NQR_line_MHz": 0.195}}}, "structure": {"cell": {"a": 10.691, "c": 4.294}, "sites": [["Sr", "8h", 0.2333, 0.4255, 0], ["Mg", "2a", 0, 0, 0]], "relaxed_in": "r²SCAN", "starting_structure": "a calculated one from the Alexandria database"}, "ground_state": {"method": "r²SCAN", "program": "dft", "energy_above_hull_meV_per_atom": 38, "magnetic_order": "none"}, "notes_on_the_results": {"notes": ["At Sr, a coarser mesh of k-points may change the gradient by up to a quarter, or by 0.04 × 10²¹ V/m² where it is small.", "The remaining notes are on the crystal's structure and ground state.", "Another structure of this formula, one from Alexandria in space group I4/mmm, lies 15 meV per atom below the crystal."]}, "run_times": {"this_property": ["r²SCAN single point with electric field gradients, 2 runs (5 atoms): 7 s (1,029 k-points) and 15 s (2,187 k-points) on 16 vCPUs (AMD EPYC)."]}}